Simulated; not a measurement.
{"material": "P-3m1 PtSe₂(0001) on Pm-3m RbHgF₃(100)", "family": "metals on semiconductors and insulators", "design": {"substrate": "RbHgF3", "film": "PtSe2", "fit": 1}, "method": "One abrupt interface between two stoichiometric slabs in vacuum, at 0 K, with the film strained to the substrate. Indices are on the axes of each space group's standard setting. Each crystal was relaxed beforehand in r²SCAN+rVV10 in VASP. The learned potential PET-MAD ranked its faces and endings, and with D3 chose the arrangement, and but for magnetic metals and some other magnets set the film's thinning and inner displacements and each slab's far face, which DFT holds as they are. r²SCAN+rVV10 in our DFT code (PAW, 480 eV, dipole correction) relaxed up to 6 Å on each side of the interface, and the same atoms of each slab alone, for up to three pairs of endings. The values are those of the pair with the highest work of separation less the cost of its two cuts, which is the potential's less what the bare slabs gain in DFT. Band edges are those of the unstrained bulk crystals in HSE06, plus any spin–orbit shift from r²SCAN in VASP, lined up by the atoms' potentials in each slab's middle, and followed to the interface along any field there.", "check_against_measurements": {"summary": "The barriers were compared with published measurements on 249 pairs, whatever face was measured and with a pair's two barriers related by its measured gap, and were 0.45 eV off for electrons and 0.53 for holes (root mean square), with the largest misses on wide gaps. Their differences between two substrates under one metal beat predicting none, though for electrons only narrowly without the gaps of over 5 eV, but those between two metals on one substrate didn't: they were 0.44 eV off against 0.38, though 70% of those measured at 0.2 eV or more had the right sign. The works were compared with those of 62 pairs, mostly from liquid drops on ceramics or glass and then raised by 28% (the median by which the solid metals' calculated surface energies exceed their liquids' measured surface tensions), and were 0.76 J/m² too high on average, most of all on nitrides, SiC and diamond, and their differences were worse than predicting none (1.04 against 0.54 J/m²). The dipole is unchecked. Where two metals' barriers were calculated to differ by 0.65 eV or more, the measured difference was typically a third of that, so a ranking of metals is the calculation's, and may not hold in real contacts. The 25 electron barriers that were calculated at 0.6 eV or less, with 1.5 eV or more for holes, were 0.5 eV too low on average. About a fifth of the library was added after this comparison: most of its magnets, ordered alloys and semimetals, every crystal of over 24 atoms, and those with Pr, Nd or a noble gas. Eleven electron barriers with those metals, seven of them Cr's, were then 0.77 eV off, or 0.43 without Cr on BN, which was 2.2 eV too low. Three more were stopped unfinished.", "properties": {"electron barrier": {"bar": "missed, with an error in a change of substrate of 0.63 eV, against a bar of 0.40 and 1.31 for predicting no change", "least_change_taken_as_resolved": "0.65 eV"}, "hole barrier": {"bar": "missed, with an error in a change of substrate of 0.80 eV, against a bar of 0.40 and 1.71 for predicting no change", "least_change_taken_as_resolved": "0.8 eV"}}, "failed": {"a barrier's change between two metals on one substrate": "an error of 0.44 eV, against a bar of 0.40 and 0.38 for predicting no change", "work of separation": "an error in a change of 1.04 J/m², against a bar of 0.45 and 0.54 for predicting no change"}}, "known_limit": "Against measurements of liquid metals on crystals with a gap, this method's works of separation did worse than predicting no change. They are those of ideal, clean faces, and can be many times the measured ones, above all on diamond, SiC and nitrides.", "warnings": ["Nothing tests how far the two crystals would react in time, or whether this interface could be grown. Other faces, endings or oxygen contents can give very different values."], "caution": "Some of these results are doubtful; see the notes after them.", "substrate": {"formula": "RbHgF3", "space_group": "Pm-3m", "lattice_lengths_A": [4.53, 4.53, 4.53], "face": "(100)", "cells_in_the_ending": 1, "outer_planes_before_relaxing": "HgF₂, RbF at 2.3 Å", "on_the_relaxed_bare_face": "each element's outermost atom lies at a depth of 0.0 Å for F, 0.2 Å for Hg and 2.5 Å for Rb", "hse06_gap_eV": 2.22, "r2scan_rvv10_gap_without_spin_orbit_coupling_eV": 1.08, "spin_orbit_coupling_included": true, "bare_ionisation_energy_eV": 6.62, "bare_electron_affinity_eV": 4.39}, "film": {"formula": "PtSe2", "space_group": "P-3m1", "lattice_lengths_A": [3.73, 3.73, 5.346], "face": "(0001)", "cells_in_the_ending": 1, "outer_planes_before_relaxing": "Se, Pt at 1.3 Å, Se at 2.6 Å", "on_the_relaxed_bare_face": "each element's outermost atom lies at a depth of 0.0 Å for Se and 1.3 Å for Pt", "note": "The lattice lengths are the unstrained crystal's, and the bare levels the strained film's.", "bare_work_function_eV": 4.96}, "fit": "5 cells of PtSe₂(0001) on 3 of RbHgF₃(100), with [1-100] along [011], in 61.5 Å² and 120 atoms; the film is strained by +3.0% and −0.9% in the plane and −1.4% along its normal", "values": {"electron_barrier_eV": 1.29, "hole_barrier_eV": 0.94, "work_of_separation_J_per_m2": 0.57, "shortest_distance_across_A": 2.66, "interface_dipole_eV": -0.72}, "standard_errors": {"electron_barrier_eV": 0.11, "hole_barrier_eV": 0.11, "interface_dipole_eV": 0.11}, "definitions": {"electron_barrier_eV": "The substrate's conduction edge less the Fermi level.", "hole_barrier_eV": "The Fermi level less the substrate's valence edge.", "work_of_separation_J_per_m2": "The energy to part the interface into two relaxed slabs, with the film still strained.", "shortest_distance_across_A": "The shortest distance between an atom of the substrate and one of the film.", "interface_dipole_eV": "How far joining raises the film's levels against the substrate's, from where a common vacuum level puts them.", "standard_errors": "Rough allowances for tied endings, a field in a slab, charge in r²SCAN's bands or a semimetal's gap on the k-mesh. They aren't statistical, and leave out the method's own error."}, "search": ["the learned potential PET-MAD, with D3's dispersion, relaxed 32 placings of 2 pairs of endings, and has a work of separation of 0.50 J/m² for this one", "RbHgF₃ ends, before relaxing and in one cell of its face, in HgF₂, RbF at 2.3 Å", "PtSe₂ ends, before relaxing and in one cell of its face, in Se, Pt at 1.3 Å, Se at 2.6 Å"], "other_endings": ["in the same DFT with RbHgF₃ ending in RbF, HgF₂ at 2.3 Å, which ranks 0.30 J/m² behind: electron barrier 0.56 eV, hole barrier 1.67 eV, dipole +0.40 eV and work of separation 0.27 J/m², with a bare ionisation energy of 6.23 eV for RbHgF₃ and Se–F nearest across (its joined cell's furthest atom, of Rb, moved 0.60 Å; less sure, for a field in a slab and states deep in a bare slab's gap)"], "bonding": "shortest distance across 2.66 Å (Se–Hg, the film's atom first); contacts within 1.17 times their covalent radii and 0.7 Å of both atoms' shortest: Se–Hg 4.9 per nm² at 2.66–2.86 Å", "structure": {"cell_A": [[4.53, 4.53, 0.0], [-9.059, 4.53, 0.0], [0.0, 0.0, 50.4]], "symbols": "Rb F Hg F F Rb F Hg F F Rb F Hg F F Rb F Hg F F Rb F Hg F F Rb F Hg F F Rb F Hg F F Rb F Hg F F Rb F Hg F F Rb F Hg F F Rb F Hg F F Rb F Hg F F Rb F Hg F F Rb F Hg F F Rb F Hg F F Se Pt Se Se Pt Se Se Pt Se Se Pt Se Se Pt Se Se Pt Se Se Pt Se Se Pt Se Se Pt Se Se Pt Se Se Pt Se Se Pt Se Se Pt Se Se Pt Se Se Pt Se", "substrate_atoms": 75, "positions_from_the_learned_potential_A": [[-4.54, 4.52, 7.67], [-2.28, 6.8, 7.24], [-2.27, 6.79, 9.46], [-4.54, 6.78, 9.58], [-2.29, 4.53, 9.58], [-4.54, 4.52, 11.83], [-2.26, 6.8, 11.73], [-2.26, 6.79, 13.99], [-4.53, 6.79, 13.99], [-2.26, 4.53, 13.99], [-4.53, 4.53, 16.26], [-2.26, 6.79, 16.26], [-2.26, 6.79, 18.52], [-4.53, 6.79, 18.52], [-2.26, 4.53, 18.52], [-4.53, 4.53, 20.79], [-2.26, 6.79, 20.79], [-2.26, 6.79, 23.05], [-4.53, 6.79, 23.05], [-2.26, 4.53, 23.05], [-4.51, 4.55, 25.32], [-2.44, 6.58, 25.29], [-2.26, 6.81, 27.52], [-4.58, 6.88, 27.44], [-2.19, 4.49, 27.49], [4.52, 4.52, 7.67], [2.25, 2.27, 7.24], [2.26, 2.26, 9.46], [-0.01, 2.25, 9.58], [-6.82, 4.53, 9.58], [-4.54, 9.05, 11.83], [2.26, 2.27, 11.73], [2.26, 2.26, 13.99], [-0.0, 2.26, 13.99], [-6.79, 4.53, 13.99], [0.0, 0.0, 16.26], [2.26, 2.26, 16.26], [2.26, 2.26, 18.52], [-0.0, 2.26, 18.52], [-6.79, 4.53, 18.52], [0.0, 0.0, 20.79], [2.26, 2.26, 20.79], [2.26, 2.26, 23.05], [-0.0, 2.26, 23.05], [-6.79, 4.53, 23.05], [-0.05, 0.03, 25.35], [2.23, 2.46, 25.3], [-6.8, 6.79, 27.57], [0.06, 2.23, 27.53], [-6.79, 4.51, 27.14], [-0.01, 4.52, 7.67], [-2.28, 2.27, 7.24], [-2.27, 2.26, 9.46], [-0.01, 6.78, 9.58], [2.24, 4.53, 9.58], [-0.01, 4.52, 11.83], [-2.26, 2.27, 11.73], [-2.26, 2.26, 13.99], [-0.0, 6.79, 13.99], [2.26, 4.53, 13.99], [-0.0, 4.53, 16.26], [-2.26, 2.26, 16.26], [-2.26, 2.26, 18.52], [-0.0, 6.79, 18.52], [2.26, 4.53, 18.52], [-0.0, 4.53, 20.79], [-2.26, 2.26, 20.79], [-2.26, 2.26, 23.05], [-0.0, 6.79, 23.05], [2.26, 4.53, 23.05], [-0.01, 4.47, 25.36], [-2.05, 2.28, 25.3], [-2.29, 2.27, 27.58], [-4.55, 2.28, 27.14], [2.21, 4.6, 27.51], [1.68, 5.36, 43.16], [2.3, 3.26, 41.87], [3.82, 4.79, 40.61], [1.75, 5.45, 37.93], [2.37, 3.35, 36.65], [-0.64, 0.34, 35.37], [1.84, 5.52, 32.74], [2.46, 3.44, 31.47], [-0.55, 0.43, 30.18], [-5.57, 3.55, 43.16], [-0.42, 5.98, 41.87], [-3.42, 2.97, 40.61], [-5.5, 3.64, 37.93], [-0.35, 6.07, 36.65], [-3.36, 3.06, 35.37], [-5.39, 3.73, 32.73], [-0.24, 6.13, 31.47], [-3.24, 3.11, 30.19], [-1.95, 4.45, 43.16], [-1.33, 2.35, 41.87], [0.2, 3.88, 40.61], [-1.87, 4.54, 37.93], [-1.26, 2.44, 36.65], [0.27, 3.96, 35.37], [-1.78, 4.62, 32.73], [-1.15, 2.52, 31.47], [0.37, 4.05, 30.18], [0.77, 1.73, 43.16], [-7.67, 4.17, 41.87], [-6.14, 5.69, 40.61], [0.85, 1.82, 37.93], [-7.6, 4.25, 36.65], [-6.07, 5.78, 35.37], [0.93, 1.9, 32.74], [-7.51, 4.36, 31.46], [-6.0, 5.88, 30.19], [-4.66, 7.17, 43.16], [-4.04, 5.07, 41.87], [-2.52, 6.6, 40.61], [-4.59, 7.26, 37.93], [-3.97, 5.16, 36.65], [-2.45, 6.68, 35.37], [-4.5, 7.34, 32.73], [-3.88, 5.24, 31.44], [-2.34, 6.78, 30.21]], "relaxed_positions_A": [[-4.54, 4.52, 7.67], [-2.28, 6.8, 7.24], [-2.27, 6.79, 9.46], [-4.54, 6.78, 9.58], [-2.29, 4.53, 9.58], [-4.54, 4.52, 11.83], [-2.26, 6.8, 11.73], [-2.26, 6.79, 13.99], [-4.53, 6.79, 13.99], [-2.26, 4.53, 13.99], [-4.53, 4.53, 16.26], [-2.26, 6.79, 16.26], [-2.26, 6.79, 18.52], [-4.53, 6.79, 18.52], [-2.26, 4.53, 18.52], [-4.53, 4.53, 20.79], [-2.26, 6.79, 20.79], [-2.26, 6.79, 23.05], [-4.53, 6.79, 23.05], [-2.26, 4.53, 23.05], [-4.51, 4.55, 25.23], [-2.47, 6.54, 25.3], [-2.23, 6.83, 27.48], [-4.57, 6.95, 27.52], [-2.1, 4.5, 27.58], [4.52, 4.52, 7.67], [2.25, 2.27, 7.24], [2.26, 2.26, 9.46], [-0.01, 2.25, 9.58], [-6.82, 4.53, 9.58], [-4.54, 9.05, 11.83], [2.26, 2.27, 11.73], [2.26, 2.26, 13.99], [0.0, 2.26, 13.99], [-6.79, 4.53, 13.99], [0.0, 0.0, 16.26], [2.26, 2.26, 16.26], [2.26, 2.26, 18.52], [0.0, 2.26, 18.52], [-6.79, 4.53, 18.52], [0.0, 0.0, 20.79], [2.26, 2.26, 20.79], [2.26, 2.26, 23.05], [0.0, 2.26, 23.05], [-6.79, 4.53, 23.05], [-0.05, 0.02, 25.3], [2.24, 2.54, 25.31], [-6.78, 6.79, 27.54], [0.08, 2.18, 27.6], [-6.76, 4.53, 27.03], [-0.01, 4.52, 7.67], [-2.28, 2.27, 7.24], [-2.27, 2.26, 9.46], [-0.01, 6.78, 9.58], [2.24, 4.53, 9.58], [-0.01, 4.52, 11.83], [-2.26, 2.27, 11.73], [-2.26, 2.26, 13.99], [0.0, 6.79, 13.99], [2.26, 4.53, 13.99], [0.0, 4.53, 16.26], [-2.26, 2.26, 16.26], [-2.26, 2.26, 18.52], [0.0, 6.79, 18.52], [2.26, 4.53, 18.52], [0.0, 4.53, 20.79], [-2.26, 2.26, 20.79], [-2.26, 2.26, 23.05], [0.0, 6.79, 23.05], [2.26, 4.53, 23.05], [-0.0, 4.49, 25.3], [-1.99, 2.28, 25.31], [-2.27, 2.29, 27.55], [-4.53, 2.32, 27.05], [2.17, 4.62, 27.57], [1.66, 5.33, 43.07], [2.28, 3.24, 41.79], [3.81, 4.76, 40.52], [1.73, 5.42, 37.84], [2.35, 3.32, 36.56], [-0.65, 0.31, 35.28], [1.83, 5.5, 32.66], [2.44, 3.42, 31.39], [-0.56, 0.41, 30.09], [-5.59, 3.52, 43.07], [-0.44, 5.95, 41.79], [-3.44, 2.95, 40.52], [-5.51, 3.61, 37.84], [-0.37, 6.04, 36.56], [-3.37, 3.03, 35.28], [-5.41, 3.71, 32.66], [-0.25, 6.11, 31.4], [-3.26, 3.1, 30.11], [-1.96, 4.43, 43.07], [-1.34, 2.33, 41.79], [0.18, 3.85, 40.52], [-1.89, 4.52, 37.84], [-1.27, 2.42, 36.56], [0.25, 3.94, 35.28], [-1.8, 4.6, 32.66], [-1.17, 2.5, 31.39], [0.35, 4.04, 30.09], [0.75, 1.71, 43.07], [-7.68, 4.14, 41.79], [-6.16, 5.67, 40.52], [0.83, 1.8, 37.84], [-7.61, 4.23, 36.56], [-6.09, 5.75, 35.28], [0.91, 1.89, 32.66], [-7.53, 4.34, 31.39], [-6.02, 5.86, 30.11], [-4.68, 7.14, 43.07], [-4.06, 5.05, 41.79], [-2.54, 6.57, 40.52], [-4.61, 7.23, 37.84], [-3.99, 5.13, 36.56], [-2.47, 6.66, 35.28], [-4.51, 7.32, 32.66], [-3.89, 5.22, 31.38], [-2.36, 6.76, 30.14]], "largest_force_eV_per_A": 0.058}, "notes_on_the_results": {"warnings": ["PtSe₂ has few states at its Fermi level, which its faces, strain or doping can therefore move, and it's calculated without spin–orbit coupling. On this k-mesh its slab shows a gap of 0.22 eV, within which that level is unsure, and the standard errors allow half of it.", "The calculated cell of PtSe₂ differs in shape from its measured one by over 5%, so the fit and the strains may not be the real crystal's."]}, "run_times": ["structure search with the learned potential PET-MAD and D3 (120 atoms): 273 s on 16 vCPUs (AMD EPYC).", "r²SCAN+rVV10 potentials and edges of a bulk crystal in our DFT code (5 atoms): 4 s on 16 vCPUs (AMD EPYC).", "HSE06 band edges of a bulk crystal in our DFT code (5 atoms): 5 s on 16 vCPUs (AMD EPYC).", "r²SCAN+rVV10 relaxation of a slab in our DFT code, 5 runs (45 to 120 atoms): 31 to 527 s each on 16 vCPUs (AMD EPYC).", "r²SCAN+rVV10 single point of a slab in our DFT code, 2 runs (120 atoms): 574 to 697 s each on 60 vCPUs (Intel Xeon).", "r²SCAN+rVV10 single point of a slab in our DFT code, 3 runs (45 to 75 atoms): 124 to 266 s each on 16 vCPUs (AMD EPYC)."]}